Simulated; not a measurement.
{"material": "amorphous SiO₂/largely crystalline HfO₂ with an oxide layer of 50% Mo and 50% Zr", "family": "dipole layers between amorphous silica and largely crystalline hafnia", "design": {"dopant": "Zr", "codopant": "Mo", "share": 50}, "added_cations_1e14_per_cm2": {"Mo": 3.63, "Zr": 3.63}, "method": "Learned potentials made this structure. NEP89 quenched the two films, and PET-MAD relaxed them, and then, with every mass set to 25 u, melted the middle of the stack at 5000 K, held it at 3200 K for 4.5 ps, cooled it to 1400 K in 9 ps and then to 100 K, and relaxed it. r²SCAN at 500 eV (PAW, Γ point, dipole correction) then relaxed it for up to 12 steps, towards 0.12 eV/Å. Atoms tagged 0 stayed where the potentials put them, and those tagged 2 moved as one body. The undoped stacks' and crystalline oxides' values were calculated beforehand in the DFT code, with the same PAW files. A threshold shift is the vacuum step of a blank, which is the same stack with a layer of HfO₂, less this stack's.", "check_against_measurements": "This method missed its check: for six elements, differences between mean shifts were 0.32 V off, where 0.25 was allowed and predicting no change gives 0.44. That supports a large change's direction, and not its size. The other quantities are unchecked. No measured shift was compared for Mo. No measured shift was compared for Zr.", "limits": "There is no silicon channel, gate metal or fixed charge, and the layer was put at the interface by hand. The potentials have no explicit long-range electrostatics. PET-MAD's energies favour large dipoles more than r²SCAN's do, so it probably exaggerates differences between layers. The slab's free faces can set its gap. The melt's height is fixed by an assumed volume for each oxide, which the added thickness mostly repeats.", "note": "This is one small glass. Its step scatters from glass to glass by 0.6 to 1.2 V, depending on the layer, so only the mean of many is a prediction. A state's shares are as the DFT code divides it among the atoms, and another division would give other shares.", "zero_of_the_shifts": "The blank only adds HfO₂ to HfO₂, which should shift nothing, yet its vacuum step lies 0.26 ± 0.05 V from that of the stack with no layer, for an unknown cause. So the zero of these shifts is unsure by about that much, and those from the blank were mostly more negative than the measured ones. This layer's mean shift is negative from the blank and positive from the stack with no layer, so the calculation doesn't show which way it moves a threshold.", "threshold_shift_of_all_cells_V": {"mean": -0.153, "standard_error": 0.071, "cells": 123, "mean_from_the_stack_with_no_layer": 0.115}, "r2SCAN": {"vacuum_step_hafnia_less_silica_eV": -1.903, "slab_gap_eV": 2.745, "highest_filled_state_shares": {"O": 0.95, "Si": 0.04, "Hf": 0.0, "Mo": 0.01, "Zr": 0.0}, "lowest_empty_state_shares": {"O": 0.39, "Si": 0.01, "Hf": 0.02, "Mo": 0.57, "Zr": 0.02}, "threshold_shift_V": 0.359, "largest_force_left_eV_per_angstrom": 0.11, "dopants": {"Mo": {"effective_coordination_number": 4.12, "oxygen_bond_angstrom": 1.789, "share_of_its_oxygens_on_Si": 0.29, "share_of_its_oxygens_on_Hf": 0.29}, "Zr": {"effective_coordination_number": 4.85, "oxygen_bond_angstrom": 2.053, "share_of_its_oxygens_on_Si": 0.24, "share_of_its_oxygens_on_Hf": 0.35}}, "Si_O_Si_bridges": 44, "oxygens_on_one_Si": 9, "O_O_bonds": 0}, "structure_from_the_learned_potentials": {"cell_angstrom": [10.5, 10.5, 30.0], "elements": "O Si Si Si O O O Si O O O O O O O Si O O Si Si O O Si O O Si O O Si O Si O Si O Si O O O Si O O O O O Si Si O O O Si O O O O Si O O Si O O O O O Si O Si O Si Si Si O O O O O Hf O Hf O O Hf Hf Hf Hf Hf O O O Hf O O O O Hf O Hf O O O O O O O O O O O O O Hf O Hf Hf O Hf Hf O O O O Hf Hf O O O Hf O O Hf O Hf Hf Hf O O O Hf O O O O Hf O O O Mo O O O Mo O O Zr O O O O O O O O Zr Mo Mo Zr O Zr O O O O O", "tags": "1110101001101010110001001000111010000111111011110110101010000101001110101111211111112121212222212212122212221221222111112111222111222211221221211111111111111111111111111111", "positions_angstrom": [[0.169, 3.23, 16.301], [6.353, 8.747, 10.319], [3.677, 7.59, 14.542], [6.634, 8.382, 7.358], [7.187, 1.61, 12.431], [3.826, 2.789, 8.673], [7.325, 9.925, 10.909], [9.465, 2.589, 8.125], [0.504, 2.255, 7.662], [10.148, 7.916, 10.849], [1.014, 5.62, 10.203], [0.215, 10.23, 7.619], [7.98, 7.383, 11.96], [9.564, 5.928, 5.938], [4.942, 9.128, 11.028], [0.152, 10.073, 5.984], [0.209, 3.263, 11.377], [6.111, 7.111, 10.149], [8.408, 1.641, 5.689], [4.251, 2.934, 7.133], [5.741, 6.997, 7.36], [4.963, 0.566, 12.892], [5.97, 5.375, 7.28], [7.142, 5.053, 6.217], [9.004, 5.655, 10.32], [5.689, 0.572, 5.951], [8.088, 7.968, 6.814], [10.138, 7.206, 8.249], [10.318, 1.863, 10.686], [3.947, 6.066, 14.145], [5.939, 5.511, 10.102], [8.391, 1.663, 7.324], [4.044, 3.344, 10.158], [6.766, 9.087, 8.8], [2.854, 0.858, 5.996], [1.548, 0.157, 5.324], [4.211, 0.313, 5.281], [1.013, 1.05, 9.863], [10.233, 6.636, 9.833], [3.224, 2.58, 19.28], [6.773, 4.956, 11.368], [9.889, 7.436, 13.632], [2.618, 3.395, 10.889], [4.683, 4.481, 6.834], [9.377, 8.317, 12.318], [4.427, 9.621, 12.471], [4.443, 4.933, 10.273], [9.168, 2.299, 9.645], [3.076, 2.492, 6.071], [8.079, 0.304, 12.043], [1.764, 4.885, 12.74], [6.43, 4.784, 8.716], [3.849, 7.707, 16.13], [9.149, 4.119, 7.729], [8.117, 5.776, 11.68], [2.651, 0.53, 7.607], [2.825, 9.804, 12.359], [9.586, 7.378, 6.715], [9.504, 0.503, 5.29], [8.792, 3.213, 5.29], [6.974, 1.133, 5.1], [5.104, 2.328, 10.845], [6.045, 9.573, 6.445], [5.593, 1.966, 12.368], [5.433, 1.809, 6.987], [8.686, 4.574, 6.235], [9.538, 0.913, 11.69], [8.771, 6.449, 14.221], [1.367, 4.391, 11.264], [1.196, 0.878, 8.24], [8.503, 9.574, 13.007], [10.424, 8.464, 5.818], [8.482, 2.572, 21.238], [0.439, 10.178, 15.282], [1.537, 2.667, 21.246], [8.35, 6.55, 19.531], [10.267, 1.204, 23.085], [3.203, 4.026, 20.689], [4.974, 7.858, 21.278], [8.621, 5.107, 20.902], [5.091, 1.35, 19.455], [10.252, 3.859, 20.809], [10.271, 9.053, 20.75], [6.784, 9.287, 20.816], [6.767, 4.983, 24.473], [10.204, 7.507, 19.267], [5.018, 8.935, 24.838], [10.18, 10.349, 19.154], [5.018, 7.567, 23.367], [8.719, 8.678, 16.995], [3.263, 3.733, 22.887], [6.767, 6.451, 23.079], [10.27, 3.732, 22.89], [10.266, 4.982, 24.476], [3.265, 1.204, 23.082], [8.496, 1.26, 19.546], [5.014, 3.686, 24.838], [1.52, 8.932, 24.839], [3.39, 5.496, 19.193], [10.266, 6.452, 23.083], [3.374, 0.055, 19.021], [1.519, 3.685, 24.85], [1.516, 0.874, 24.9], [8.517, 0.878, 24.899], [1.584, 8.603, 17.643], [8.513, 6.13, 24.897], [6.774, 3.73, 22.89], [5.018, 0.876, 24.892], [5.018, 2.615, 21.156], [5.017, 2.317, 23.366], [6.774, 8.98, 22.884], [1.555, 1.341, 19.492], [1.516, 7.566, 23.365], [1.516, 6.128, 24.897], [8.518, 7.569, 23.365], [1.764, 6.831, 19.134], [9.294, 4.914, 18.303], [7.044, 6.617, 17.186], [3.1, 0.081, 15.714], [1.634, 7.818, 21.035], [10.267, 10.229, 24.47], [3.32, 9.278, 20.761], [1.542, 10.364, 20.892], [4.954, 5.108, 21.145], [3.269, 6.452, 23.083], [6.769, 10.232, 24.469], [10.269, 8.981, 22.883], [8.589, 10.321, 21.036], [6.742, 3.918, 20.779], [8.549, 7.801, 21.224], [1.516, 2.319, 23.374], [8.519, 2.321, 23.372], [3.266, 10.228, 24.469], [8.522, 3.686, 24.849], [3.566, 7.988, 19.124], [5.741, 8.979, 17.119], [3.266, 4.981, 24.474], [6.77, 1.203, 23.08], [2.795, 3.324, 15.332], [5.019, 6.129, 24.9], [8.52, 8.935, 24.84], [5.072, 6.532, 19.728], [3.266, 8.98, 22.882], [1.242, 5.127, 20.334], [6.825, 2.587, 19.272], [6.959, 1.17, 16.448], [0.298, 9.418, 12.54], [1.603, 1.205, 13.67], [10.291, 2.462, 19.364], [7.124, 8.123, 16.388], [4.684, 8.532, 13.654], [2.158, 8.197, 14.272], [3.395, 4.259, 13.73], [6.66, 5.332, 19.33], [5.334, 1.215, 17.345], [8.566, 5.234, 13.162], [7.457, 7.331, 14.706], [7.084, 2.567, 15.51], [4.985, 3.178, 13.236], [1.23, 0.98, 17.489], [8.539, 1.039, 17.424], [1.826, 1.665, 15.65], [1.499, 9.854, 13.668], [10.287, 4.829, 16.85], [0.02, 9.755, 17.207], [9.395, 5.768, 15.583], [3.588, 9.375, 17.198], [6.759, 7.841, 19.429], [6.784, 0.107, 19.295], [4.995, 10.412, 20.996], [1.221, 5.707, 17.346], [7.054, 10.292, 15.378]]}, "structure_after_r2SCAN": {"cell_angstrom": [10.5, 10.5, 30.0], "elements": "O Si Si Si O O O Si O O O O O O O Si O O Si Si O O Si O O Si O O Si O Si O Si O Si O O O Si O O O O O Si Si O O O Si O O O O Si O O Si O O O O O Si O Si O Si Si Si O O O O O Hf O Hf O O Hf Hf Hf Hf Hf O O O Hf O O O O Hf O Hf O O O O O O O O O O O O O Hf O Hf Hf O Hf Hf O O O O Hf Hf O O O Hf O O Hf O Hf Hf Hf O O O Hf O O O O Hf O O O Mo O O O Mo O O Zr O O O O O O O O Zr Mo Mo Zr O Zr O O O O O", "tags": "1110101001101010110001001000111010000111111011110110101010000101001110101111211111112121212222212212122212221221222111112111222111222211221221211111111111111111111111111111", "positions_angstrom": [[0.886, 2.896, 16.622], [6.543, 8.65, 10.311], [4.063, 7.475, 14.608], [6.634, 8.382, 7.358], [7.22, 1.32, 12.383], [3.826, 2.789, 8.673], [7.687, 9.63, 10.9], [9.465, 2.589, 8.125], [0.504, 2.255, 7.662], [10.289, 7.851, 10.93], [1.127, 5.586, 10.208], [0.215, 10.23, 7.619], [8.202, 7.18, 12.187], [9.564, 5.928, 5.938], [5.17, 9.117, 11.004], [0.152, 10.073, 5.984], [0.313, 3.229, 11.379], [6.346, 7.018, 10.232], [8.408, 1.641, 5.689], [4.251, 2.934, 7.133], [5.741, 6.997, 7.36], [4.915, 0.462, 12.887], [5.97, 5.375, 7.28], [7.142, 5.053, 6.217], [9.129, 5.621, 10.324], [5.689, 0.572, 5.951], [8.088, 7.968, 6.814], [10.138, 7.206, 8.249], [10.372, 1.839, 10.693], [4.171, 5.925, 14.208], [6.116, 5.417, 10.186], [8.391, 1.663, 7.324], [4.145, 3.262, 10.177], [6.766, 9.087, 8.8], [2.854, 0.858, 5.996], [1.548, 0.157, 5.324], [4.211, 0.313, 5.281], [1.056, 1.034, 9.861], [10.339, 6.618, 9.839], [4.01, 2.229, 19.586], [6.996, 4.831, 11.415], [10.23, 7.255, 13.688], [2.741, 3.35, 10.957], [4.683, 4.481, 6.834], [9.562, 8.163, 12.445], [4.584, 9.459, 12.446], [4.629, 4.819, 10.429], [9.214, 2.286, 9.661], [3.076, 2.492, 6.071], [8.256, 0.111, 12.058], [1.884, 4.848, 12.766], [6.43, 4.784, 8.716], [4.467, 7.657, 16.14], [9.149, 4.119, 7.729], [8.356, 5.623, 11.761], [2.651, 0.53, 7.607], [2.974, 9.387, 12.297], [9.586, 7.378, 6.715], [9.504, 0.503, 5.29], [8.792, 3.213, 5.29], [6.974, 1.133, 5.1], [5.17, 2.165, 10.797], [6.045, 9.573, 6.445], [5.659, 1.793, 12.321], [5.433, 1.809, 6.987], [8.686, 4.574, 6.235], [9.651, 0.857, 11.719], [9.374, 6.046, 14.308], [1.475, 4.36, 11.286], [1.196, 0.878, 8.24], [8.667, 9.44, 13.103], [10.424, 8.464, 5.818], [9.221, 2.2, 21.529], [1.133, 10.114, 15.542], [2.31, 2.305, 21.54], [9.104, 6.192, 19.736], [11.028, 0.84, 23.38], [3.948, 3.672, 20.979], [5.708, 7.482, 21.586], [9.382, 4.711, 21.098], [5.83, 0.95, 19.834], [11.014, 3.492, 21.104], [11.016, 8.686, 21.012], [7.562, 8.902, 21.129], [7.528, 4.619, 24.769], [10.965, 7.159, 19.509], [5.779, 8.571, 25.133], [10.88, 9.977, 19.383], [5.779, 7.203, 23.663], [9.652, 8.581, 16.92], [4.024, 3.368, 23.183], [7.528, 6.086, 23.374], [11.031, 3.368, 23.186], [11.027, 4.617, 24.772], [4.026, 0.839, 23.378], [9.249, 0.901, 19.849], [5.775, 3.321, 25.134], [2.28, 8.567, 25.135], [4.131, 5.135, 19.483], [11.027, 6.087, 23.378], [4.11, -0.3, 19.366], [2.28, 3.32, 25.146], [2.277, 0.51, 25.195], [9.278, 0.514, 25.194], [2.437, 8.297, 17.936], [9.274, 5.765, 25.192], [7.535, 3.366, 23.186], [5.779, 0.512, 25.187], [5.775, 2.24, 21.484], [5.778, 1.953, 23.662], [7.535, 8.616, 23.18], [2.329, 0.993, 19.781], [2.277, 7.202, 23.66], [2.277, 5.764, 25.193], [9.278, 7.204, 23.661], [2.529, 6.482, 19.362], [10.038, 4.523, 18.467], [8.537, 6.474, 17.669], [3.91, -0.052, 16.11], [2.4, 7.445, 21.292], [11.028, 9.864, 24.766], [4.057, 8.889, 21.047], [2.258, 9.99, 21.163], [5.718, 4.73, 21.426], [4.03, 6.088, 23.378], [7.53, 9.867, 24.765], [11.03, 8.616, 23.179], [9.37, 9.961, 21.339], [7.501, 3.566, 21.044], [9.318, 7.433, 21.504], [2.277, 1.955, 23.669], [9.28, 1.957, 23.667], [4.027, 9.864, 24.765], [9.283, 3.322, 25.144], [4.358, 7.63, 19.391], [6.556, 8.25, 17.42], [4.027, 4.616, 24.77], [7.532, 0.838, 23.375], [3.143, 3.135, 15.272], [5.78, 5.764, 25.196], [9.281, 8.57, 25.136], [5.821, 6.17, 20.023], [4.027, 8.616, 23.178], [1.987, 4.754, 20.592], [7.529, 2.207, 19.566], [7.598, 0.732, 16.755], [0.441, 9.375, 12.731], [2.25, 0.9, 13.792], [11.037, 2.084, 19.683], [8.065, 7.788, 16.614], [4.978, 8.379, 13.591], [2.526, 8.086, 14.47], [3.573, 4.15, 13.672], [7.388, 4.961, 19.556], [6.008, 0.556, 17.701], [8.992, 4.98, 13.144], [8.062, 6.771, 15.059], [7.499, 2.063, 15.722], [5.175, 3.061, 13.179], [1.998, 0.728, 17.782], [9.144, 0.841, 17.702], [2.515, 1.334, 15.844], [1.806, 9.647, 13.722], [11.005, 4.53, 17.008], [0.921, 9.45, 17.471], [10.202, 5.307, 15.524], [4.5, 9.131, 17.456], [7.495, 7.459, 19.769], [7.55, -0.279, 19.623], [5.749, 10.025, 21.325], [1.928, 5.425, 17.55], [7.712, 9.771, 15.766]]}, "run_times": ["melt and quench of 2 cells with the learned potential PET-MAD, 64 runs (172 atoms): 2,144 to 6,633 s each on 4 vCPUs (AMD EPYC, Intel Xeon).", "r²SCAN relaxation, 127 runs (172 atoms): 118 to 975 s each on 16 vCPUs (AMD EPYC, Intel Xeon).", "HSE06 single point, 4 runs (172 atoms): 532 to 841 s each on 16 vCPUs (AMD EPYC)."]}